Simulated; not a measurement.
{"formula": "ScPaGe2O8", "space_group": "I-4m2", "property": "spin–orbit splittings at the band edges", "method": {"name": "r²SCAN with spin–orbit coupling", "program": "dft", "known_error": "In our tests on 11 semiconductors with no atom heavier than tellurium, r²SCAN's split-off energies were typically 5% under the measured ones (in Carrier and Wei, arXiv:cond-mat/0403409), while its gaps are usually too narrow, and its spin splittings have had only one test against measurement (Sakano et al., arXiv:1205.3005)."}, "notes": ["The bands, and so the gap, were made self-consistent with spin–orbit coupling, with no atom moved.", "Coordinates of k are in the reciprocal axes of the conventional cell.", "The remaining notes are on the crystal's structure and ground state.", "Few compounds of Pa have been made, so a missing competing phase is likelier than usual.", "Where empty 5f levels set the gap, that in r²SCAN can be far narrower than a hybrid functional's, and we haven't tested it against measurement.", "With spin–orbit coupling a gap in r²SCAN is usually too narrow, so it needn't be nearer the real one than the gap without."], "structure": {"cell": {"a": 6.847, "c": 6.383}, "sites": [["Sc", "2a", 0, 0, 0], ["Pa", "2c", 0, 0.5, 0.25], ["Ge", "2b", 0, 0, 0.5], ["Ge", "2d", 0, 0.5, 0.75], ["O", "8i", 0.1853, 0, 0.6864], ["O", "8i", 0.3099, 0, 0.0651]], "relaxed_in": "r²SCAN", "starting_structure": "a calculated one from the Alexandria database"}, "values": {"r²SCAN_gap_without_the_coupling_eV": 3.67, "r²SCAN_gap_with_the_coupling_eV": 3.29, "valence_top_at": "zone-boundary point k = (1, 0, 0)", "conduction_bottom_at": "near k = (0.25, 0.25, 0.5)", "valence_spin_splitting_meV": 0, "valence_spin_splitting_coefficient_α_eV_Å": "under 0.05", "conduction_spin_splitting_meV": 37}, "ground_state": {"method": "r²SCAN", "program": "dft", "energy_above_hull_meV_per_atom": 41, "magnetic_order": "none"}, "notes_on_the_results": {"notes": ["Without the coupling, the conduction edge at the zone-boundary point k = (0.5, 0.5, 0.5) has three levels within 131 meV. With it, the second pair of levels there lies 29 meV higher than the first, and the third 266 meV higher. The closest fit to one threefold level has a split-off energy of 325 meV, with the reverse of the coupling's sign in p orbitals. That doesn't count as a value, since they may be unrelated f levels of Pa.", "Without the coupling, the valence edge isn't a threefold level that lies clear of the other bands, so it gets no split-off energy.", "Spins at the valence edge: the band's two branches lie within 1 meV of each other. Near the zone-boundary point k = (1, 0, 0) they have no splitting that is linear in k, or one with a coefficient under 0.05 eV Å. The fit gives about 0.010, which is too small to be resolved here.", "Spins at the conduction edge: the next level's spin isn't opposed to the edge's. The edge and the nearest level with an opposed spin lie 37 meV apart. The edge is a valley away from the k-points at which time reversal makes them meet, so it has no linear coefficient. Of such points the band comes nearest to the edge at Γ, 8.7 meV higher, near which its branches part by 2αk, with α of 0.06 eV Å across [0 0 1] and next to nothing along it."]}, "run_times": {"this_property": ["r²SCAN+SOC single point with band energies (12 atoms, 4×4×4 k-mesh, with a search for the band edges over many further k-points): 13 s on 16 vCPUs (AMD EPYC)."]}}